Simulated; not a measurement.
{"property": "binding energies and charge levels of a defect pair", "host": "SiGe, ordered as zinc blende (the real alloy is random)", "formula": "SiGe", "space_group": "F-43m", "defect": "C on a site of Si next to P on a site of Si", "symbol": "C_Si–P_Si", "method": "The defects' values and the gaps are calculated by DFT, and not measured. The main ones are the hybrid HSE06's, with r²SCAN's beside them where those were obtained. The program is the DFT code, a plane-wave PAW code, at 420 eV, with one mean-value k-point in each supercell. In every functional the cell is held at r²SCAN's lattice, and the host's sites and the distances between them are r²SCAN's. At each charge r²SCAN relaxed many starts in the small cell (sites, bonds made or broken, spins and random moves), and the best of those in the main cell. HSE06 then relaxed the best few at the charges that might be stable, with further starts where a carrier might settle on one atom. In the main cell the lowest states' energies add r²SCAN's change from that k-point to a 2×2×2 mesh. Charged cells have Kumagai and Oba's correction (Phys. Rev. B 89, 195205), by our own code, with the static permittivity. Band edges are the perfect crystal's in the same functional, a hybrid's from a coarse mesh plus r²SCAN's change to a fine one, and they aren't shifted to the measured gap. As a check of the size, r²SCAN's lowest structures were relaxed again in the large cell. There is no spin–orbit coupling, dispersion term or vibrational energy. Each run's spin is collinear and fixed. Open shells with no net spin were tried only on dangling bonds in a covalent crystal, or where some moments had turned over by themselves. Holes on separate anions were mostly tried only with parallel spins, so their net spin is undecided.", "known_error": "Against 60 measured levels of pairs, most of them in Si and none a deep one in an oxide, this method's HSE06 missed by 0.09 eV on average and by at most 0.42, so close levels or spins may be in the wrong order, and 14 of the 60 came out metastable or at or beyond a band's edge. Against 18 measured binding energies HSE06 missed by 0.21 eV on average and by at most 0.74, nearly always binding too strongly. Other functionals' values weren't checked against measurements. Levels in wide-gap oxides and nitrides are probably less sure, since they move with the share of exact exchange. The large cell moved about 95% of r²SCAN's levels and bindings by 0.09 eV or less, though it tends to move a layered host's further. Searching 61 defects again, with three times the random moves, found a lower state in HSE06 for 5 of them, by 0.2 to 0.5 eV, and at 7 of 183 stable charges.", "definitions": "The two parts are nearest neighbours of their kinds of site, and an interstitial lies beside its partner or on an atom beside it. A binding energy is the separate parts' energy less the pair's, so it's positive where they attract. At a fixed charge the parts share it in the cheapest way that their counted states allow, which may leave a hole (h⁺) or an electron (e⁻) to the crystal. At a given Fermi level each has its own stable charge, and electrons come and go at that level. A neutral defect is the lowest of its neutral state and its charged ones with their carriers given to the crystal, at the band's edge or self-trapped. Each charge has the lowest sites, shape and spin that were found for it, so a level may join states on unlike sites. Levels are thermodynamic. Stable charges, structures and unlabelled values are HSE06's. A level at or just beyond an edge is of a localised state, and may lie inside the real gap, above all where HSE06's is too narrow. Another functional's values are for the same charges, from its own valence band, and may lie outside its own gap. They're left out where no such state was obtained in it, or its lowest isn't counted. A state isn't counted if a carrier has over 30% of its weight spread on the far half of the atoms, so shallow, hydrogen-like levels are missing, and such a donor or acceptor shows as charged across the gap. Nor is one in which the host breaks down at an extreme charge, by joining its anions with more holes than the parts bring or by further atoms leaving their sites, though most that have a milder charge's shape do count, as do most pairs with v_O at +2. Such states weren't searched in full. A state's energy is its cell's less the perfect cell's, with its electrons exchanged at the valence band's top and no reservoir for its atoms. Its nearest atoms are in Å from its middle. An atom's moment is the spin in its share of the cell, which can be a neighbour's dangling bond's. A small v is a vacancy.", "notes_with_values_in_HSE06_unless_they_name_another_method": ["Some of these results are doubtful; see the notes after them."], "band_gap_eV": {"HSE06": 1.1, "r2SCAN": 0.77}, "binding_energies": {"at_fixed_charge": [{"reaction": "C_Si(0) + P_Si(+1) → C_Si–P_Si(+1)", "binding_eV": {"HSE06": 0.0, "r2SCAN": 0.01, "r2SCAN_in_the_large_cell": 0.01}}], "by_fermi_level_in_HSE06": [{"fermi_level": "the valence band's top", "reaction": "C_Si(0) + P_Si(+1) → C_Si–P_Si(+1)", "binding_eV": {"HSE06": 0.0}}, {"fermi_level": "mid-gap", "reaction": "C_Si(0) + P_Si(+1) → C_Si–P_Si(+1)", "binding_eV": {"HSE06": 0.0}}, {"fermi_level": "the conduction band's bottom", "reaction": "C_Si(0) + P_Si(+1) → C_Si–P_Si(+1)", "binding_eV": {"HSE06": 0.0}}], "between_neutral_defects_in_HSE06": {"binding_eV": {"HSE06": 0.0}, "with_their_carriers_in_the_crystal": ["C_Si–P_Si(+1)", "P_Si(+1)"]}, "further_apart_in_r2SCAN": {"charge": 1, "about": "Some pairings beyond nearest neighbours, on the nearest pair's kinds of site, each relaxed once at its spin, with no search. A negative energy means that it's bound more strongly.", "pairings": [{"sites_apart_Å": 5.55, "energy_above_the_nearest_pair_eV": {"r2SCAN": -0.01}}]}}, "stable_charges_in_HSE06": [1], "charge_transition_levels": [], "levels_at_or_just_beyond_an_edge_in_HSE06": [{"transition": "(+1/0)", "above_valence_band_eV": {"HSE06": 1.12, "r2SCAN": 0.74, "r2SCAN_in_the_large_cell": 0.77}, "below_conduction_band_in_HSE06_eV": -0.03}], "parts_alone": {"C_Si": {"stable_charges_in_HSE06": [0], "charge_transition_levels": []}, "P_Si": {"stable_charges_in_HSE06": [1], "charge_transition_levels": []}}, "states": [{"method": "HSE06, with r²SCAN's change to the finer mesh in its energy", "charge": 1, "stable_for_fermi_levels_eV": [0.0, 1.1], "net_spin_μB": 0, "structure": "One C lies on a 4-fold site of Si, with 4 Ge at 2.08 to 2.11 Å. One P lies on a 4-fold site of Si, with 4 Ge at 2.40 to 2.48 Å. Those two atoms are 3.82 Å apart.", "energy_eV": {"HSE06": 267.575}, "of_which_Kumagai_Oba_correction_eV": 0.07, "nearest_atoms": ["C -1.35 1.35 0.00", "P 1.35 -1.35 0.00", "Ge -0.17 0.17 1.24", "Ge -2.58 0.15 -1.20", "Ge -0.15 2.58 -1.20", "Ge -2.56 2.57 1.22", "Ge 0.03 -2.79 -1.38", "Ge 2.79 -0.03 -1.38", "Ge 2.77 -2.77 1.39"]}, {"method": "HSE06, with r²SCAN's change to the finer mesh in its energy", "charge": 0, "stable_for_fermi_levels_eV": null, "net_spin_μB": 1, "structure": "One P lies on a 4-fold site of Si, with 4 Ge at 2.39 to 2.47 Å. One C lies on a 4-fold site of Si, with 4 Ge at 2.07 to 2.09 Å. Those two atoms are 3.89 Å apart. Its largest moments, in μB, are 0.10 on Ge and 0.10 on Ge.", "energy_eV": {"HSE06": 268.696}, "of_which_Kumagai_Oba_correction_eV": 0}, {"method": "HSE06, with r²SCAN's change to the finer mesh in its energy", "charge": -1, "stable_for_fermi_levels_eV": null, "net_spin_μB": 0, "structure": "One P lies on a 4-fold site of Si, with 4 Ge at 2.38 to 2.47 Å. One C lies on a 4-fold site of Si, with 4 Ge at 2.06 to 2.08 Å. Those two atoms are 3.98 Å apart.", "energy_eV": {"HSE06": 270.013}, "of_which_Kumagai_Oba_correction_eV": 0.089}], "search": {"charges_tried": [-3, -2, -1, 0, 1, 2, 3], "r2SCAN_relaxations_in_the_small_cell": 345, "r2SCAN_relaxations_in_the_main_cell": 24, "HSE06_relaxations": 4}, "host_crystal": {"lattice": "relaxed in r²SCAN", "primitive_cell_Å": ["2.7725 -2.7725 0.0000", "-2.7725 0.0000 -2.7724", "2.7725 2.7725 0.0000"], "atoms_Å": ["Ge 2.7725 2.7725 0.0000", "Si 1.3863 -1.3863 -1.3862"], "static_permittivity_in_r2SCAN_xx_yy_zz": [13.0, 13.0, 13.0], "supercells": {"small": {"atoms": 64, "nearest_image_Å": 11.1}, "main": {"atoms": 216, "nearest_image_Å": 16.6, "matrix": [[3, 6, 3], [3, 0, 3], [3, 0, -3]], "k_point": [0.23, -0.23, -0.25]}, "large": {"atoms": 512, "nearest_image_Å": 22.2}}}, "notes_on_the_results": {"notes_with_values_in_HSE06_unless_they_name_another_method": ["C_Si–P_Si(+1) is metastable: in r²SCAN the same atoms are 0.69 eV lower as another defect, which isn't counted and wasn't itself searched. There: One Ge lies 0.34 Å from a 4-fold site of Si, with 1 C at 2.13 Å and 3 Ge at 2.49 to 2.50 Å. One C lies on a 4-fold site of Ge, with 3 Si at 1.99 to 2.01 Å and 1 Ge at 2.13 Å. One P lies on a 4-fold site of Si, with 4 Ge at 2.40 to 2.41 Å.", "C_Si–P_Si(0) is metastable: in r²SCAN the same atoms are 0.11 eV lower as another defect, which isn't counted and wasn't itself searched. There: One Ge lies on a 4-fold site of Si, with 1 Si at 2.40 Å and 3 Ge at 2.44 to 2.49 Å. One Si lies on a 4-fold site of Ge, with 1 P at 2.32 Å, 2 Si at 2.36 to 2.37 Å and 1 Ge at 2.40 Å. One P lies on a 4-fold site of Si, with 1 Si at 2.32 Å and 3 Ge at 2.41 to 2.50 Å. One C lies on a 4-fold site of Si, with 4 Ge at 2.08 to 2.10 Å. Its largest moments, in μB, are 0.11 on Ge.", "C_Si(0) is metastable: in r²SCAN the same atoms are 0.65 eV lower as another defect, which isn't counted and wasn't itself searched. There: One Ge lies 0.33 Å from a 4-fold site of Si, with 1 C at 2.15 Å and 3 Ge at 2.49 Å. One C lies on a 4-fold site of Ge, with 3 Si at 2.00 Å and 1 Ge at 2.15 Å. Those two atoms are 2.15 Å apart.", "P_Si(+1) is metastable: in r²SCAN the same atoms are 0.15 eV lower as another defect, which isn't counted and wasn't itself searched. There: One P lies on a 4-fold site of Ge, with 3 Si at 2.35 Å and 1 Ge at 2.43 Å. One Ge lies on a 4-fold site of Si, with 1 P at 2.43 Å and 3 Ge at 2.45 to 2.46 Å. Those two atoms are 2.43 Å apart."]}, "run_times": ["search of many r²SCAN relaxations, four at a time, in the small cell, 10 runs (64 atoms): 960 to 1,961 s each on 16 vCPUs (AMD EPYC, Intel Xeon).", "r²SCAN relaxation, in the main cell, 26 runs: 5 to 20 s each on one H100.", "HSE06 band edges, in the primitive cell (2 atoms): 12 s on 32 vCPUs (AMD EPYC).", "r²SCAN band edges, in the primitive cell, 2 runs (2 atoms): 7 to 19 s each on 32 vCPUs (AMD EPYC).", "HSE06 relaxation, in the main cell, 5 runs: 10 to 27 s each on one H100.", "r²SCAN single point, in the main cell on 2×2×2 k-points, 12 runs: 7 to 14 s each on one H100.", "r²SCAN single point, in the main cell, 4 runs: 4 to 6 s each on one H100.", "r²SCAN relaxation, in the large cell, 4 runs: 13 to 28 s each on one H100."]}